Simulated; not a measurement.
{"formula": "Ag2InGaS4", "space_group": "I-4", "property": "point defect", "of": {"defect": "N on S's site"}, "method": {"name": "r²SCAN supercell at one k-point, searched from several starting structures in PBEsol, corrected for its size, and set against HSE06's band edges", "program": "VASP 6.6.1, with our DFT code for the band edges and the permittivity, and pydefect 0.10.1 for the correction", "known_error": "Twenty-four acceptors' levels were 0.26 eV from measured ones on average, and mostly too deep; formation energies were 0.5 eV off for Schottky and Frenkel pairs, nearly all in halides, and a like calculation of neutral oxygen vacancies was 0.8 eV off."}, "notes": ["Charges from +3 to −1 were calculated, in a supercell of 48 atoms whose images lie 10.7 Å apart. There, at one mean-value k-point, away from Γ, VASP relaxed 16 defect structures with PBEsol, and then, with r²SCAN, the best at each charge that the defect held. A relaxation stops, often at its first step in the second functional, once it is predicted to gain under 4 meV more in the first or 8 meV in the second, and that gain is counted. One that runs out of steps may have up to 50 meV left. The size correction (after Kumagai and Oba) uses a static permittivity of 9.3 to 9.5 by axis.", "N₂ is taken as no richer than at 1000 K and 1 bar, and all else is at 0 K.", "Only the nearest neighbours are listed, so longer bonds may be left out.", "The remaining notes are on the crystal's structure and ground state.", "r²SCAN puts Cu's and Ag's filled d levels too high, so such a compound's gap is typically 0.6 to 1.1 eV too narrow, and can close."], "caution": "Some of these results are doubtful; see the notes after them.", "values": {"host_band_gap_eV": 1.83, "stable_charges": [0, -1], "transition_levels": [{"charges": "0/-1", "above_valence_band_eV": 0.76, "below_conduction_band_eV": 1.07}], "formation_energy_with_fermi_level_at_valence_band_top_eV": {"+2": 3.74, "+1": 4.07, "0": 3.3, "-1": 4.07}, "formation_energy_with_fermi_level_in_mid_gap_eV": 3.15, "growth_for_these_energies": {"favours_the_defect": "most", "chemical_potentials_from_elements_at_0_K_eV": {"N": -1.03, "S": -0.69}, "in_equilibrium_with": ["elemental Ag", "N₂ gas at 1000 K and 1 bar", "solid AgInS₂ from the Materials Project", "solid AgIn₅S₈ from the Materials Project"]}, "unpaired_electrons": {"0": 1, "-1": 0}, "capture_of_a_carrier": {"charge_before": 0, "captures": "electron", "zero_phonon_line_eV": 1.07, "relaxation_energy_eV": 0.18, "mean_phonon_energy_meV": 39, "huang_rhys_factor": 4.7, "classical_barrier_to_nonradiative_capture_eV": 1.07, "emission_peak_if_radiative_eV": 0.89, "emission_width_at_300_K_eV": 0.25}}, "structure": {"cell": {"a": 5.823, "c": 10.873}, "sites": [["Ag", "2a", 0, 0, 0], ["Ag", "2c", 0, 0.5, 0.25], ["In", "2b", 0, 0, 0.5], ["Ga", "2d", 0, 0.5, 0.75], ["S", "8g", 0.2244, 0.2653, 0.6316]], "relaxed_in": "r²SCAN", "starting_structure": "a calculated one from the Materials Project"}, "ground_state": {"method": "r²SCAN", "program": "our DFT code", "energy_above_hull_meV_per_atom": 0, "magnetic_order": "none"}, "notes_on_the_results": {"notes": ["Aligned by the mean electrostatic potential, HSE06's valence-band top lies 0.48 eV below r²SCAN's, and its conduction-band bottom 0.19 eV above r²SCAN's, whose gap is 1.15 eV with the supercell's settings. Unless it is said below, a deep level stays put while those edges move, so its depth changes by that edge's shift.", "No positive state was found to be stable in the gap (though the crossing (+2/0) lies only 0.22 eV inside the valence band).", "At a charge of −1, it has 1 Ga at 1.86 Å, 1 In at 2.09 Å and 2 Ag at 2.24 Å, where S had 1 Ga at 2.29 Å, 1 In at 2.48 Å and 2 Ag at 2.55 to 2.57 Å. At a charge of 0, with one unpaired electron and 53% of the atoms' spin on one N and one Ag, it has 1 Ga at 1.91 Å, 1 In at 2.14 Å and 2 Ag at 2.21 to 2.24 Å, where S had 1 Ga at 2.29 Å, 1 In at 2.48 Å and 2 Ag at 2.55 to 2.57 Å.", "At a charge of +1 it or the atoms near it can rearrange, but the best such structure that was found misses being stable by 0.76 eV where it comes nearest: it has 1 S at 1.84 Å, 1 Ga at 1.94 Å, 1 In at 2.17 Å and 1 Ag at 2.34 Å, where S had 1 Ga at 2.29 Å, 1 In at 2.48 Å and 2 Ag at 2.55 to 2.57 Å (of which 1 Ag is now 4.10 Å away), and lies 1.0 Å off the site, and one S atom has moved 1.0 Å towards the defect's site.", "At a charge of 0 the defect can capture an electron from the conduction-band bottom, which frees 1.07 eV. The atoms then move, by 2.0 amu^½ Å in mass-weighted distance, and give 0.18 eV to phonons, so the emission peaks at 0.89 eV. Of that relaxation, 0.09 eV is the correction for the cell's size, mostly for the ions' polarisation beyond it. The motion and its forces are only those within the cell. By the forces that set off that motion, the phonons' mean energy is 39 meV, and so the Huang–Rhys factor is 4.7. That makes the band 0.20 eV wide at half its height in the cold, and 0.25 eV at 300 K. The two states' parabolas cross 1.1 eV up, which is the classical barrier to capture without light. Any error in HSE06's gap passes into these energies. Stiff modes rule the phonons' mean energy, so the Huang–Rhys factor is a lower bound. In our tests in GaN, this method's emission peaks were 0.15 to 0.9 eV too low.", "At a charge of 0 and −1 at least one starting structure didn't settle, or rearranged the whole cell, and is left out.", "These numbers aren't settled, and are only for information. With the Fermi level at the valence-band top, the formation energy came out at 4.95 eV at a charge of +3."]}, "run_times": {"this_property": ["Our DFT code, r²SCAN single point (8 atoms, 4×4×4 k-mesh): 6 s on 4 vCPUs (AMD EPYC).", "Our DFT code, HSE06 single point (8 atoms, 75 k-points): 30 s on 16 vCPUs (AMD EPYC).", "Our DFT code, r²SCAN single point with band energies (8 atoms, 5×5×5 k-mesh, bands at 4 k-points): 7 s on 4 vCPUs (AMD EPYC).", "Our DFT code, r²SCAN DFPT Γ-point phonons, permittivity and Born charges with their ground state (8 atoms, 128 k-points, 9×9×9 k-mesh for the density and further k-points of its own for the field's response): 80 s on 16 vCPUs (AMD EPYC).", "pydefect, finite-size charge corrections, 24 runs: 2 to 4 s each on 4 vCPUs, summing to 58 s.", "Its runs, timed or not, include those on the perfect crystal, and any on an element, but not those behind its hull of competing phases."]}}